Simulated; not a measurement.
{"title": "Diffusion of H through W₂C, as an interstitial", "series": ["H in conducting carbides, between the sites", "Light impurities in W₂C, between the sites"], "method": "Plane-wave PAW DFT in VASP 6.6.1, in a neutral periodic cell of the ideal crystal, of fixed size, with no spin–orbit coupling. The supercells have no spin, though PBEsol tested the guest's main structures for a moment. The learned potentials PET-OMat-S 1.0 and PET-MAD-S 1.6 proposed structures and shaped the optimiser's steps, and give none of the values. r²SCAN relaxed them with quicker settings: a coarse 2×2×2 k-mesh, a smearing of 0.2 eV, a cutoff of 400 eV, and softer PAW datasets, some with fewer semicore shells. Those also gave the guest's force constants, by central differences with the host held still. Its final energies are single points at 500 eV, with the recommended or harder datasets, on a 5×5×5 mesh in the coarse mesh's density (Harris's energy), extrapolated from a smearing of 0.1 eV to none. For those each structure was given any symmetry that it had within 0.1 Å, and stretched to those datasets' lattice, which was relaxed at 800 eV. r²SCAN+rVV10, PBEsol and RPBE gave single points at those structures on the coarse mesh, stretched to each one's own lattice (for r²SCAN+rVV10 only to first order, by the pressure), and take r²SCAN's correction for the mesh and its force constants. Each relaxed its own gases and elements.", "search": "Between them the potentials found 26 forms and tried 109 paths. r²SCAN's runs on those that could matter numbered 18 for single points, 6 for relaxations and 4 for searches for saddles. Each new saddle that converged was followed down to its ends. Twenty random cases were searched again, harder and from another seed but with the same potentials. They gave no path that was over 0.02 eV (1%) lower. The guest may push out a host atom that stays near, but the crystal has no other defect. In a real film, grain boundaries are often much faster than the lattice.", "definitions": "A migration barrier is the highest saddle of the lowest path found on which the guest can travel without end in those directions, over its lowest form. Directions are on the conventional cell's three axes. The diffusivity is a lone interstitial's, from harmonic transition-state theory for each hop found, summed over the crystal's network of them. It counts only the guest's own vibrations, and leaves out the host's, tunnelling, recrossing, expansion, melting and changes of phase. The theory fails where a barrier is under a few kT, and an error of 0.1 eV is 0.75 decades at 400 °C. The activation energy and D₀ are those of the tangent to ln D against 1/kT. The permeability is the interstitials' steady flux times a film's thickness, with 1 bar of each named gas on one side and no guest on the other. It assumes a dilute solution, surfaces in equilibrium with the gases, and that no compound of the guest forms, so under a reactive gas it's only a coefficient, to be scaled down to the guest's real activity. A relaxation volume is the defect's swelling of the crystal at a fixed shape: the rise in the cell's pressure times its volume, over the bulk modulus for an even scaling of the perfect crystal. A free crystal's can differ much where the crystal is anisotropic or its atoms shift under pressure, and a small one even in sign. The strain energy is roughly what the even swelling would release, and hasn't been taken off.", "known_errors": "The main method was set against measurements of hydrogen in compounds: 1 of its activation energies was off by 22% (0.10 eV too high). That had too few cases for a verdict. Any other quantity here is unchecked. In tests, a still finer mesh moved barriers by up to 0.04 eV (3%) in eight cases, harder datasets at 600 eV by up to 0.01 eV (1%) in six, and a self-consistent density by as much in five. The fine mesh's own correction can be 0.2 eV (about 10%), so the path that the coarse one chose may not be quite the lowest. The cell's size wasn't tested. Relaxation volumes come from the coarse mesh, and were up to 12% off for five interstitials, and probably about 20% for copper's vacancy, though one doubtful test gave 50%. A hop that seemed to lie well under the highest had only one single point, which can miss its top.", "host": {"name": "W₂C", "structure": "ε-Fe₂N type, a hexagonal metal with half its octahedral holes filled", "space_group": "P-31m (162)", "r²SCAN lattice constants, Å": [5.234, 5.234, 4.748], "r²SCAN bulk modulus, under a uniform stretch with no relaxation, GPa": 356, "supercell": "108 sites, about 11 Å or more from their images", "formation energy, eV per atom": {"r²SCAN": -0.01, "r²SCAN+rVV10": -0.01, "PBEsol": -0.07, "RPBE": -0.04}, "r²SCAN mean Bader charges, e": {"W": 0.85, "C": -1.71}}, "traps": "In r²SCAN, the C vacancy binds this guest by 0.50 eV. In r²SCAN, the W vacancy binds this guest by 0.71 eV. With vacancies in equilibrium, r²SCAN has at most about 10^-2 of the guests as interstitials at 400 °C. So a measured diffusivity would be that much lower, unless the guest moves faster with vacancies, which wasn't calculated. Such traps lower the effective diffusivity, but not the steady permeation by interstitials.", "values": {"migration barrier within the (0 0 1) plane, eV": {"static": {"r²SCAN": 0.33, "r²SCAN+rVV10": 0.36, "PBEsol": 0.45, "RPBE": 0.34}, "with zero-point energies": {"r²SCAN": 0.43, "r²SCAN+rVV10": 0.45, "PBEsol": 0.54, "RPBE": 0.43}}, "migration barrier in all three dimensions, eV": {"static": {"r²SCAN": 0.96, "r²SCAN+rVV10": 0.98, "PBEsol": 1.01, "RPBE": 0.91}, "with zero-point energies": {"r²SCAN": 1.06, "r²SCAN+rVV10": 1.09, "PBEsol": 1.12, "RPBE": 1.02}}, "agreement": "r²SCAN, r²SCAN+rVV10, PBEsol and RPBE put the lowest static barrier from 0.33 to 0.45 eV, a spread of 36% of r²SCAN's value. Only r²SCAN is at its own minimum and saddle, which may explain part of that.", "diffusivity in the fastest direction": {"direction, in r²SCAN at 400 °C": "within the (0 0 1) plane", "log₁₀ D, with D in m²/s": {"100 °C": {"r²SCAN": -12.2, "r²SCAN+rVV10": -12.5, "PBEsol": -13.7, "RPBE": -12.3}, "400 °C": {"r²SCAN": -9.8, "r²SCAN+rVV10": -10.0, "PBEsol": -10.7, "RPBE": -9.9}, "800 °C": {"r²SCAN": -8.8, "r²SCAN+rVV10": -8.9, "PBEsol": -9.3, "RPBE": -8.8}}, "activation energy at 400 °C, eV": {"r²SCAN": 0.38, "r²SCAN+rVV10": 0.4, "PBEsol": 0.49, "RPBE": 0.38}, "log₁₀ D₀ at 400 °C, with D₀ in m²/s": {"r²SCAN": -7.0, "r²SCAN+rVV10": -7.0, "PBEsol": -7.0, "RPBE": -7.0}}, "diffusivity in the slowest direction": {"direction, in r²SCAN at 400 °C": "along [0 0 1]", "log₁₀ D, with D in m²/s": {"100 °C": {"r²SCAN": -20.4, "r²SCAN+rVV10": -20.7, "PBEsol": -21.1, "RPBE": -19.8}, "400 °C": {"r²SCAN": -14.2, "r²SCAN+rVV10": -14.3, "PBEsol": -14.6, "RPBE": -13.9}, "800 °C": {"r²SCAN": -11.4, "r²SCAN+rVV10": -11.5, "PBEsol": -11.7, "RPBE": -11.2}}, "activation energy at 400 °C, eV": {"r²SCAN": 1.01, "r²SCAN+rVV10": 1.03, "PBEsol": 1.06, "RPBE": 0.96}, "log₁₀ D₀ at 400 °C, with D₀ in m²/s": {"r²SCAN": -6.6, "r²SCAN+rVV10": -6.6, "PBEsol": -6.6, "RPBE": -6.6}}, "r²SCAN's diffusivity of deuterium over that of H": {"100 °C": 1.56, "400 °C": 0.97, "800 °C": 0.81}, "log₁₀ of the permeability in the fastest direction, in atoms m⁻¹ s⁻¹": {"under H₂": {"100 °C": {"r²SCAN": 5.5, "r²SCAN+rVV10": 5.9, "PBEsol": 7.5, "RPBE": 3.7}, "400 °C": {"r²SCAN": 11.5, "r²SCAN+rVV10": 11.7, "PBEsol": 12.5, "RPBE": 10.4}, "800 °C": {"r²SCAN": 14.2, "r²SCAN+rVV10": 14.3, "PBEsol": 14.9, "RPBE": 13.6}}}}, "the lowest form, in r²SCAN": {"form": "The guest lies 2.11 Å from the nearest site, which is one of W.", "guest's nearest atoms' distances, Å": {"W": [2.12, 2.12, 2.12, 2.12, 2.12, 2.12], "C": [2.42, 2.42]}, "guest's Bader charge, e": -0.43, "guest's Bader volume, Å³": 3.6, "quanta of the guest's vibrations, meV": [40, 40, 131], "relaxation volume, Å³": 1.0, "strain energy of the fixed cell, eV": 0.0, "atoms around the guest (x y z from it, Å)": "W 0.87 -1.51 1.21; W -1.74 0.00 1.21; W -0.87 -1.51 -1.21; W 0.87 1.51 1.21; W 1.74 0.00 -1.21; W -0.87 1.51 -1.21; C 0.00 0.00 -2.42; C 0.00 0.00 2.42; C 2.61 1.51 0.00; C 0.00 3.02 0.00; C 0.00 -3.02 0.00; C -2.61 -1.51 0.00; C 2.61 -1.51 0.00; C -2.61 1.51 0.00"}, "the highest saddle for travel within the (0 0 1) plane, in r²SCAN": {"on a hop in which": "the guest moves 1.71 Å", "form": "The guest lies 1.56 Å from the nearest site, which is one of W.", "guest's nearest atoms' distances, Å": {"W": [1.78, 1.81, 1.93], "C": [2.25]}, "guest's Bader charge, e": -0.47, "guest's Bader volume, Å³": 3.7, "quanta of the guest's vibrations across the path, meV": [158, 239], "relaxation volume, Å³": 2.6, "strain energy of the fixed cell, eV": 0.01, "atoms around the guest (x y z from it, Å)": "W 1.02 1.17 0.87; W 0.03 -0.59 -1.71; W -1.69 -0.54 0.76; C -0.82 -2.05 -0.42; C -0.82 1.01 1.97; W 0.94 -2.06 0.75; C 1.80 -0.52 1.94; W 0.06 2.50 -1.61; C -0.82 1.00 -2.82; W -1.69 2.50 0.75; C 1.82 2.53 -0.47; W 0.04 -0.55 3.12; W -2.56 1.01 -1.62; W 2.67 0.98 -1.60; C 1.81 -0.52 -2.83"}, "the highest saddle for travel in all three dimensions, in r²SCAN": {"on a hop in which": "the guest moves 2.71 Å", "form": "The guest lies 1.71 Å from the nearest site, which is one of W.", "guest's nearest atoms' distances, Å": {"W": [1.76, 1.76, 1.94, 2.26], "C": [2.09, 2.09, 2.18]}, "guest's Bader charge, e": -0.44, "guest's Bader volume, Å³": 3.2, "quanta of the guest's vibrations across the path, meV": [183, 239], "relaxation volume, Å³": 2.4, "strain energy of the fixed cell, eV": 0.0, "atoms around the guest (x y z from it, Å)": "W 0.93 -1.48 -0.22; W -1.74 0.07 -0.22; W 0.97 1.68 -0.13; C 1.81 0.08 1.03; C -0.84 1.61 1.03; C -0.84 -1.45 -1.40; W 0.07 0.12 2.26; W 0.03 0.05 -2.59; W -1.69 -2.93 -0.20"}, "path": {"about": "These hops can be repeated without end, with any steps between forms that differ by under 0.35 Å, which are taken to have no barrier and aren't listed. Energies here are r²SCAN's with the quicker settings, which can be 0.1 eV or more off, over form A, which is the lowest. A form with no energy wasn't fully relaxed in DFT, and its shape may be a learned potential's. A is in none of these hops, so the barrier includes their forms' height over it, and reaching them from A may cost more.", "forms": {"A": {"energy, eV": 0.0, "form": "The guest lies 2.11 Å from the nearest site, which is one of W.", "guest's nearest atoms' distances, Å": {"W": [2.12, 2.12, 2.12, 2.12, 2.12, 2.12], "C": [2.42, 2.42]}}, "B": {"energy, eV": 0.05, "form": "The guest lies 2.1 Å from the nearest site, which is one of W.", "guest's nearest atoms' distances, Å": {"W": [2.12, 2.12, 2.12, 2.12, 2.12, 2.12], "C": [2.42, 2.42]}}, "C": {"energy, eV": null, "form": "The guest lies 1.64 Å from the nearest site, which is one of W.", "guest's nearest atoms' distances, Å": {"W": [1.77, 1.81, 2.02, 2.03], "C": [2.09]}}}, "hops": [{"from": "B", "to": "C", "in which": "the guest moves 1.71 Å", "top, eV": 0.34}, {"from": "C", "to": "B", "in which": "the guest moves 1.71 Å", "top, eV": 0.34}]}, "run_times": ["a perfect crystal, relaxed in r²SCAN in VASP, 4 runs (1 to 9 atoms): 68 to 2,898 s each on 32 vCPUs (AMD EPYC).", "a perfect crystal, relaxed in PBEsol in VASP, 3 runs (1 to 9 atoms): 49 to 1,292 s each on 32 vCPUs (AMD EPYC, Intel Xeon).", "a perfect crystal, relaxed in RPBE in VASP, 3 runs (1 to 9 atoms): 35 to 845 s each on 32 vCPUs (AMD EPYC, Intel Xeon).", "a perfect crystal, relaxed in r²SCAN+rVV10 in VASP, 3 runs (1 to 9 atoms): 68 to 3,375 s each on 32 vCPUs (AMD EPYC, Intel Xeon).", "a reference gas, relaxed in r²SCAN in VASP, with its vibrations (2 atoms): 197 s on 16 vCPUs (AMD EPYC).", "a reference gas, relaxed in PBEsol in VASP, with its vibrations (2 atoms): 195 s on 16 vCPUs (AMD EPYC).", "a reference gas, relaxed in RPBE in VASP, with its vibrations (2 atoms): 90 s on 16 vCPUs (AMD EPYC).", "a reference gas, relaxed in r²SCAN+rVV10 in VASP, with its vibrations (2 atoms): 550 s on 16 vCPUs (AMD EPYC).", "single points in r²SCAN and r²SCAN+rVV10 in VASP, with Bader charges by critic2, and r²SCAN's levels on the fine mesh, 6 runs (108 to 109 atoms): 1,955 to 9,381 s each on 32 vCPUs (AMD EPYC, Intel Xeon).", "a PBEsol single point in VASP, on the coarse mesh, 6 runs (108 to 109 atoms): 605 to 1,053 s each on 16 vCPUs (AMD EPYC, Intel Xeon).", "a RPBE single point in VASP, on the coarse mesh, 6 runs (108 to 109 atoms): 729 to 1,323 s each on 16 vCPUs (AMD EPYC, Intel Xeon).", "a search for forms and paths with the learned potential PET-OMat-S 1.0, which only proposes structures (109 atoms): 1,023 s on 8 vCPUs (AMD EPYC).", "a search for forms and paths with the learned potential PET-MAD-S 1.6, which only proposes structures (109 atoms): 1,656 s on 8 vCPUs (AMD EPYC).", "the choice of the next runs, with any further paths from the learned potential PET-OMat-S 1.0, 5 runs: 2 to 52 s each on 4 vCPUs (AMD EPYC, Intel Xeon).", "a r²SCAN single point in VASP, to screen a proposed structure, 18 runs (109 atoms): 497 to 757 s each on 16 vCPUs (AMD EPYC, Intel Xeon).", "a r²SCAN relaxation in VASP, with the guest's force constants, 6 runs (109 atoms): 1,447 to 2,993 s each on 32 vCPUs (AMD EPYC).", "a r²SCAN search for a saddle in VASP, with the guest's force constants and a descent to its ends, 4 runs (109 atoms): 2,134 to 5,061 s each on 32 vCPUs (AMD EPYC, Intel Xeon).", "PBEsol single points in VASP, with and without spin, 2 runs (109 atoms): 1,609 to 1,794 s each on 16 vCPUs (Intel Xeon)."]}